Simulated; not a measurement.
{"formula": "Ca2MgCrN4", "space_group": "Pmn2_1", "property": "surface energy and band edges", "of": {"face": "(0 1 0)", "termination": "Ca2N2, with MgCr at 0.92 Å beneath it as cut"}, "method": {"name": "r²SCAN on a slab, with HSE06 for the band edges that are marked so", "program": "dft", "known_error": "In our tests on ten faces, ionisation energies were on average 0.4 eV off in HSE06 and 0.8 in r²SCAN, and up to 1.1 and 1.7 too low (MgO), and seven faces' affinities 0.3 and 0.4 eV off on average, and up to 0.9 and 1.2; the surface energy is untested."}, "notes": ["The band edges are the crystal's own, and leave out the face's states in the gap.", "The cut breaks 10.8 Ca–N (2.37 Å) bonds per nm², for the two new faces together.", "The slab is bare and stoichiometric. A learned potential (PET-OMat) chose its cut and starting positions, from which r²SCAN relaxed it, with its middle held. A reconstruction may have been missed.", "The remaining notes are on the crystal's structure and ground state.", "The gap in r²SCAN is typically 20 to 30% too narrow, by our tests."], "values": {"surface_energy_J_per_m2": 1.03, "ionisation_energy_eV": 3.26, "electron_affinity_eV": 1.46, "ionisation_energy_hse06_eV": 3.67, "electron_affinity_hse06_eV": 1.04, "gap_at_face_eV": 1.62, "filled_surface_states_above_valence_top_eV": 0.18, "tensile_surface_stress_averaged_over_directions_N_per_m": 0.4, "outer_atoms_move_out_from_slab_middle_A": {"N": -0.06, "Ca": -0.11}}, "structure": {"cell": {"a": 6.875, "b": 6.209, "c": 5.384}, "sites": [["Ca", "4b", 0.2487, 0.1888, 0], ["Mg", "2a", 0, 0.3427, 0.4864], ["Cr", "2a", 0, 0.6689, 0.9769], ["N", "2a", 0, 0.4212, 0.1163], ["N", "2a", 0, 0.6287, 0.6652], ["N", "4b", 0.2193, 0.8111, 0.0455]], "relaxed_in": "r²SCAN", "starting_structure": "a calculated one from the Alexandria database", "slab": {"atoms": 48, "thickness_A": 18.6, "surface_cell": {"a": 5.38, "b": 6.87, "gamma": 90.0}}}, "ground_state": {"method": "r²SCAN", "program": "dft", "energy_above_hull_meV_per_atom": 106, "magnetic_order": "none"}, "run_times": {"this_property": ["The learned potential PET-OMat, first guess at the structure, which DFT may not use (16 atoms): 8 s on 4 vCPUs (Intel Xeon).", "The learned potential PET-OMat, screening and relaxations of candidate slabs, 3 runs (at most 128 atoms): from 2.0 min (1 face) to 18 min (12 faces) on 16 vCPUs (AMD EPYC), summing to 26 min.", "r²SCAN relaxation in a fixed cell, 5 runs (cell with vacuum): from 19 s (48 atoms, 9 k-points, 3 steps) to 3.4 min (160 atoms, 4 k-points, 6 steps) on 16 vCPUs (Intel Xeon), summing to 7.4 min.", "r²SCAN single point, 4 runs (cell with vacuum): from 66 s (96 atoms, 6 k-points) to 3.6 min (160 atoms, 6 k-points) on 16 vCPUs (Intel Xeon), summing to 7.3 min.", "r²SCAN single point, 6 runs: from 26 s (16 atoms, 48 k-points) to 82 s (48 atoms, 12 k-points, cell with vacuum) on 4 vCPUs (Intel Xeon), summing to 4.8 min.", "r²SCAN single point with band energies, 2 runs (cell with vacuum): 43 s (48 atoms, 12 k-points, bands at 22 k-points) and 6.6 min (160 atoms, 6 k-points, bands at 14 k-points) on 16 vCPUs (Intel Xeon).", "r²SCAN single point with band energies, 2 runs (16 atoms, bands at 1 k-point): 13 s (36 k-points) and 15 s (54 k-points) on 4 vCPUs (Intel Xeon).", "HSE06 single point with band energies (16 atoms, 54 k-points, bands at 2 k-points): 68 s on 16 vCPUs (AMD EPYC).", "HSE06 single point, 2 runs (cell with vacuum): 83 s (32 atoms, 6 k-points) and 5.9 min (96 atoms, 4 k-points) on 16 vCPUs (Intel Xeon).", "Together these used 15 vCPU-hours.", "These runs were for 3 cuts of its faces together."]}}